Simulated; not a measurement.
{"formula": "Bi4Mg(P2O7)4", "space_group": "P1", "property": "effective masses", "method": {"name": "r²SCAN without spin–orbit coupling or phonons, as the bare bands' conductivity masses, averaged over each edge's carriers at 300 K", "program": "The DFT code and BoltzTraP2 26.3.1"}, "notes": ["A carrier's mass is the harmonic mean over directions.", "The distance to the next band is the least at one k-point, among the states within 0.1 eV of the edge.", "A density-of-states mass gives the effective density of states at 300 K, and can lie under the conductivity mass where a band isn't parabolic.", "Values are capped at 50 mₑ. A heavier mass is only rough, and the interpolation's noise can make it far too light.", "Coordinates of k are in the reciprocal axes of the conventional cell."], "caution": "Some of these results are doubtful; see the notes after them.", "structure": {"cell": {"a": 5.125, "b": 8.889, "c": 13.236, "alpha": 77.73, "beta": 88.97, "gamma": 87.98}, "sites": [["Bi", "1a", 0, 0, 0], ["Bi", "1a", 0.0227, 0.5669, 0.4938], ["Bi", "1a", 0.5448, 0.4863, 0.0368], ["Bi", "1a", 0.577, 1.017, 0.5319], ["Mg", "1a", 0.0449, 0.167, 0.7297], ["P", "1a", 0.0356, 0.6661, 0.8904], ["P", "1a", 0.0442, 0.2853, 0.1656], ["P", "1a", 0.0422, 0.2367, 0.4005], ["P", "1a", 0.0654, 0.8291, 0.6714], ["P", "1a", 0.4779, 0.81, 0.1278], ["P", "1a", 0.5101, 0.245, 0.8613], ["P", "1a", 0.5247, 0.7653, 0.3581], ["P", "1a", 0.532, 0.3642, 0.6476], ["O", "1a", 0.0311, 0.6814, 0.7706], ["O", "1a", 0.1009, 0.2197, 0.2817], ["O", "1a", 0.1026, 0.1595, 0.1095], ["O", "1a", 0.1543, 0.3893, 0.4076], ["O", "1a", 0.1873, 0.7997, 0.1156], ["O", "1a", 0.1849, 0.0961, 0.4646], ["O", "1a", 0.2081, 0.4312, 0.1285], ["O", "1a", 0.2394, 0.7281, 0.3785], ["O", "1a", 0.2893, 0.138, 0.8551], ["O", "1a", 0.3277, 0.6388, 0.9214], ["O", "1a", 0.3554, 0.837, 0.6512], ["O", "1a", 0.3703, 0.2256, 0.6421], ["O", "1a", 0.4468, 0.5137, 0.579], ["O", "1a", 0.4812, 0.3885, 0.7675], ["O", "1a", 0.4734, 0.3041, 0.9625], ["O", "1a", 0.5497, 0.8399, 0.2356], ["O", "1a", 0.5862, 0.9465, 0.0505], ["O", "1a", 0.61, 0.8964, 0.405], ["O", "1a", 0.6256, 0.6562, 0.1192], ["O", "1a", 0.7092, 0.6267, 0.3761], ["O", "1a", 0.7523, 0.3409, 0.1575], ["O", "1a", 0.7509, 0.2277, 0.417], ["O", "1a", 0.7789, 0.171, 0.854], ["O", "1a", 0.8242, 0.329, 0.64], ["O", "1a", 0.8837, 0.5189, 0.9377], ["O", "1a", 0.9096, 0.7851, 0.5866], ["O", "1a", 0.9158, 0.807, 0.9189], ["O", "1a", 0.9446, 0.9713, 0.7021]], "relaxed_in": "r²SCAN", "starting_structure": "a calculated one from the Materials Project"}, "values": {"electron_mass_mₑ": "over 50", "electron_masses_by_direction_mₑ": {"at 5° from the normal to the bc plane": 31, "at 5° from b": 45, "normal to the ab plane": "over 50"}, "electron_density_of_states_mass_mₑ": 12, "effective_density_of_conduction_states_at_300_K_per_cm3": 1.1e+21, "conduction_bottom_at": "Γ", "distance_to_the_next_conduction_band_eV": 3.99, "hole_mass_mₑ": 5.9, "hole_masses_by_direction_mₑ": {"at 5° from [1−10]": 2.4, "at 24° from a": 12, "normal to the ab plane": "over 50"}, "hole_density_of_states_mass_mₑ": 8.1, "effective_density_of_valence_states_at_300_K_per_cm3": 5.7e+20, "valence_top_at": "near k = (0.21, −0.39, 0.02)", "distance_to_the_next_valence_band_eV": 0.11}, "ground_state": {"method": "r²SCAN", "program": "dft", "energy_above_hull_meV_per_atom": 70, "magnetic_order": "none"}, "notes_on_the_results": {"notes": ["Electrons, whose edge lies at Γ: 30.7 mₑ at 5° from the normal to the bc plane, 44.8 at 5° from b and 600 normal to the ab plane, with a harmonic mean of 53. Their density-of-states mass, with all bands and valleys, is 12.4 mₑ. At the edge's own wavevector, the next band lies 4.51 eV higher. Among the states within 0.1 eV of the edge, that vertical distance falls to about 3.99 eV.", "Holes, whose edge lies at a point near k = (0.21, −0.39, 0.02): 2.38 mₑ at 5° from [1−10], 11.6 at 24° from a and 760 normal to the ab plane, with a harmonic mean of 5.91. Their density-of-states mass, with all bands and valleys, is 8.05 mₑ. At the edge's own wavevector, the next band lies 0.28 eV lower. Among the states within 0.1 eV of the edge, that vertical distance falls to about 0.11 eV.", "The gap of these bands, 0.46 eV, is well under HSE06's with spin–orbit coupling, 1.20, so their edges may be other states than the real ones, or have other shapes.", "The remaining notes are on the crystal's structure and ground state.", "Learned potentials relaxed some other structures of this formula and put them higher, and DFT didn't calculate them, so one may still be lower.", "The ground state's band edges weren't searched for again with spin–orbit coupling, so its gap with that may be too wide.", "In r²SCAN, a gap as narrow as this crystal's is often half the real one, or less."], "on_the_method": {"known_error": "We have no test on bands as narrow as its electrons' and holes', whose masses depend strongly on the functional, and whose real carriers often hop as small polarons."}}, "run_times": {"this_property": ["r²SCAN single point with band energies, 5 runs (41 atoms, 36 k-points): from 18 s (bands at 1 k-point) to 3.5 min (bands at 292 k-points) on 16 vCPUs (AMD EPYC), summing to 11 min.", "BoltzTraP2, band interpolation and Boltzmann transport (41 atoms, 4 bands, 302 irreducible k-points): 2 s on 4 vCPUs (AMD EPYC).", "Together these used 2.9 vCPU-hours."]}}